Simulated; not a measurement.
{"formula": "CsCuZrTeS2", "space_group": "Cmcm", "property": "relaxed structure and formation energy", "method": {"name": "r²SCAN+rVV10", "program": "dft"}, "notes": ["A learned potential took the relaxation's first steps, and DFT finished it. No distortion of lower symmetry was looked for, except any that an order of spins or orbitals brings, so the crystal may be unstable against one.", "The values with spin–orbit coupling rest on a further run, with no atom moved. All the others leave it out.", "The hull is built from a list of measured and predicted phases of these elements, in the same method. Most of those were relaxed by a learned potential and then loosely by DFT, which in a few left the potential's cell as it was.", "In our tests the cohesive energies of 22 transition metals missed by 0.4 eV per atom on average, and a compound carries its elements' errors in proportion.", "Our list of phases has no other structure of this formula, so none was compared.", "r²SCAN+rVV10 puts Cu's and Ag's filled d levels too high, so such a compound's gap is typically 0.6 to 1.1 eV too narrow, and can close."], "caution": "Some of these results are doubtful; see the notes after them.", "values": {"formation_energy_eV_per_atom": -1.297, "energy_above_hull_meV_per_atom": 44, "cohesive_energy_eV_per_atom": 4.55, "band_gap_eV": 0.0, "states_at_fermi_level_per_eV_per_atom": 0.04, "unenhanced_sommerfeld_coefficient_mJ_per_K2_per_mol_of_atoms": 0.1, "density_g_per_cm3": 4.79, "volume_Å3_per_atom": 27.68, "magnetic_order": "none", "formation_energy_with_spin_orbit_eV_per_atom": -1.294, "band_gap_with_spin_orbit_eV": 0.0, "states_at_fermi_level_with_spin_orbit_per_eV_per_atom": 0.05, "dimensions_of_bonding": 3, "is_polar": false, "nearest_neighbours_Å": {"Cu–S": 2.27, "Cu–Te": 2.59, "Zr–S": 2.6, "Cs–S": 3.45}, "neighbours": {"Cs": "4 S at 3.45 Å and 2 Te at 3.74 Å", "Cu": "2 S at 2.27 Å (115° apart), 2 Te at 2.59 Å and 4 Zr at 3.26 Å [CuS₂Te₂ tetrahedron, angles 96 to 115°]", "Zr": "4 S at 2.60 Å, 2 Te at 2.93 Å and 4 Cu at 3.26 Å [ZrS₄Te₂ octahedron, angles 84 to 96°]", "Te": "2 Cu at 2.59 Å (96° apart), 2 Zr at 2.93 Å and 2 Cs at 3.74 Å", "S": "1 Cu at 2.27 Å, 2 Zr at 2.60 Å and 2 Cs at 3.45 Å"}, "shortest_distances_of_other_pairs_Å": {"Cs–Cs": 3.85, "Cu–Cu": 3.85, "Zr–Zr": 3.85, "Cs–Cu": 3.86}, "lowest_mixture_of_other_formulas": [{"formula": "CsCuZrS3", "space_group": "Cmcm", "share_of_atoms": 0.667, "formation_energy_eV_per_atom": -1.522, "structure_is_from": "Alexandria"}, {"formula": "CsCuZrTe3", "space_group": "Pnma", "share_of_atoms": 0.333, "formation_energy_eV_per_atom": -0.979, "structure_is_from": "OQMD"}], "energy_above_that_mixture_meV_per_atom": 44}, "structure": {"cell": {"a": 3.852, "b": 16.588, "c": 10.397}, "sites": [["Cs", "4c", 0, 0.2255, 0.25], ["Cu", "4c", 0, 0.5237, 0.25], ["Zr", "4a", 0, 0, 0], ["Te", "4c", 0, 0.9191, 0.25], ["S", "8f", 0, 0.403, 0.5653]], "relaxed_in": "r²SCAN+rVV10", "before_relaxation": {"source": "a calculated one from the Open Quantum Materials Database", "space_group": "Cmcm", "cell": {"a": 3.867, "b": 16.845, "c": 10.454}, "sites": [["Cs", "4c", 0, 0.2228, 0.25], ["Cu", "4c", 0, 0.5234, 0.25], ["Zr", "4a", 0, 0, 0], ["Te", "4c", 0, 0.9185, 0.25], ["S", "8f", 0, 0.4038, 0.565]]}}, "notes_on_the_results": {"notes": ["The states at the Fermi level are averaged over about 0.1 eV. Its bands overlap so little that this average may be what gives it most of them, so they and the Sommerfeld coefficient are only rough.", "Through its 2 Te and 2 S, Cu shares edges with 4 Zr, and corners with 2 Cu (Cu–Te–Cu 96°). Through its 2 Te and 4 S, Zr shares edges with 4 Cu and 2 Zr, and corners with 2 Zr (Zr–Te–Zr 125°). That count leaves out Cs.", "The formation energy is relative to bcc Cs, fcc Cu, ω-Zr (lower in r²SCAN+rVV10 than its usual form), trigonal Te and orthorhombic S₈.", "No lower state came from starting with parallel spins.", "Any gap is under 0.05 eV, as the valence and conduction bands touch or nearly do. They are at most 0.03 eV apart.", "With spin–orbit coupling it has no gap, as the valence and conduction bands touch."], "on_the_method": {"known_error": "On compounds with a large volume per atom in our tests, it missed measured formation enthalpies by 0.06 eV per atom and volumes by 1.7% on average. Its competing phases and elements may have used any of our builds. Put on one zero, their energies agreed within 0.13 meV per atom in nine of ten, but about one magnetic run in fifty ended in another state."}}, "run_times": {"relaxation_and_ground_state": ["The learned potential PET-MAD, first guess at the structure, which DFT may not use (12 atoms): 12 s on 4 vCPUs (AMD EPYC).", "r²SCAN+rVV10 single point, 2 runs (12 atoms): 12 s (120 k-points, light settings) and 15 s (48 k-points, spin-polarised) on 4 vCPUs (AMD EPYC).", "r²SCAN+rVV10 single point, 3 runs (12 atoms): from 11 s (120 k-points, spin-polarised, light settings) to 14 s (270 k-points) on 16 vCPUs (Intel Xeon), summing to 37 s.", "r²SCAN+rVV10 relaxation (12 atoms, 120 k-points, 6 steps): 16 s on 16 vCPUs (Intel Xeon).", "r²SCAN+rVV10 single point with band energies, 2 runs (12 atoms, 144 k-points): 23 s (bands at 133 k-points) and 31 s (bands at 404 k-points) on 16 vCPUs (Intel Xeon).", "r²SCAN+rVV10 single point with band energies (12 atoms, 144 k-points, bands at 4 k-points): 11 s on 4 vCPUs (AMD EPYC).", "r²SCAN+rVV10 single point with density of states (12 atoms, 81 k-points, 648-point k-mesh for the density of states): 25 s on 16 vCPUs (Intel Xeon).", "r²SCAN+rVV10+SOC single point with density of states (12 atoms, 81 k-points, 648-point k-mesh for the density of states): 5.1 min on 16 vCPUs (Intel Xeon).", "r²SCAN+rVV10+SOC single point with band energies (12 atoms, 81 k-points, bands at 10 k-points): 9 s on 16 vCPUs (AMD EPYC).", "Together these used 2.0 vCPU-hours."]}}